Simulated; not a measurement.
{"material": "amorphous SiO₂/largely crystalline HfO₂ with an oxide layer of 50% Ce and 50% In", "family": "dipole layers between amorphous silica and largely crystalline hafnia", "design": {"dopant": "Ce", "codopant": "In", "share": 50}, "added_cations_1e14_per_cm2": {"Ce": 3.63, "In": 3.63}, "method": "Learned potentials made this structure. NEP89 quenched the two films, and PET-MAD relaxed them, and then, with every mass set to 25 u, melted the middle of the stack at 5000 K, held it at 3200 K for 4.5 ps, cooled it to 1400 K in 9 ps and then to 100 K, and relaxed it. r²SCAN at 500 eV (PAW, Γ point, dipole correction) then relaxed it for up to 12 steps, towards 0.12 eV/Å. Atoms tagged 0 stayed where the potentials put them, and those tagged 2 moved as one body. The undoped stacks' and crystalline oxides' values were calculated beforehand in the DFT code, with the same PAW files. A threshold shift is the vacuum step of a blank, which is the same stack with a layer of HfO₂, less this stack's.", "check_against_measurements": "This method missed its check: for six elements, differences between mean shifts were 0.32 V off, where 0.25 was allowed and predicting no change gives 0.44. That supports a large change's direction, and not its size. The other quantities are unchecked. No measured shift was compared for Ce. No measured shift was compared for In.", "limits": "There is no silicon channel, gate metal or fixed charge, and the layer was put at the interface by hand. The potentials have no explicit long-range electrostatics. PET-MAD's energies favour large dipoles more than r²SCAN's do, so it probably exaggerates differences between layers. The slab's free faces can set its gap. The melt's height is fixed by an assumed volume for each oxide, which the added thickness mostly repeats.", "note": "This is one small glass. Its step scatters from glass to glass by 0.6 to 1.2 V, depending on the layer, so only the mean of many is a prediction. A state's shares are as the DFT code divides it among the atoms, and another division would give other shares.", "zero_of_the_shifts": "The blank only adds HfO₂ to HfO₂, which should shift nothing, yet its vacuum step lies 0.26 ± 0.05 V from that of the stack with no layer, for an unknown cause. So the zero of these shifts is unsure by about that much, and those from the blank were mostly more negative than the measured ones.", "threshold_shift_of_all_cells_V": {"mean": -0.339, "standard_error": 0.061, "cells": 121, "mean_from_the_stack_with_no_layer": -0.083}, "r2SCAN": {"vacuum_step_hafnia_less_silica_eV": -1.769, "slab_gap_eV": 1.981, "highest_filled_state_shares": {"O": 0.88, "Si": 0.02, "Hf": 0.01, "Ce": 0.08, "In": 0.01}, "lowest_empty_state_shares": {"O": 0.04, "Si": 0.0, "Hf": 0.0, "Ce": 0.96, "In": 0.0}, "threshold_shift_V": -0.23, "largest_force_left_eV_per_angstrom": 0.242, "dopants": {"Ce": {"effective_coordination_number": 3.9, "oxygen_bond_angstrom": 2.163, "share_of_its_oxygens_on_Si": 0.4, "share_of_its_oxygens_on_Hf": 0.55}, "In": {"effective_coordination_number": 5.14, "oxygen_bond_angstrom": 2.137, "share_of_its_oxygens_on_Si": 0.23, "share_of_its_oxygens_on_Hf": 0.77}}, "Si_O_Si_bridges": 40, "oxygens_on_one_Si": 16, "O_O_bonds": 0}, "HSE06_on_that_structure": {"vacuum_step_hafnia_less_silica_eV": -1.904, "slab_gap_eV": 3.571}, "structure_from_the_learned_potentials": {"cell_angstrom": [10.5, 10.5, 29.0], "elements": "O O O O Si O O Si O O O Si O O Si O O Si O O O O O O O O O O Si O Si O Si O O Si O Si O O O O Si O Si O O Si O O Si Si Si O O Si O O O O O Si Si O Si Si O Si Si Si O O O O O O O O O O O Hf Hf O Hf Hf O O O O O O O O O O O O O Hf O Hf O Hf O O O Hf O O O O Hf O O O O O Hf O Hf O Hf Hf Hf Hf Hf Hf Hf Hf O O O Hf Hf O O Hf O O O Hf O Hf Ce O In Ce O O In O O In O Ce O O O O O Ce O O In O", "tags": "1011110101001111001100110100100110001000100101010101011100000001010010011121111122212121112221212222221212111222111122121121111121221222222211121111111111111111111111", "positions_angstrom": [[1.335, 1.801, 9.986], [8.316, 8.392, 5.375], [2.446, 3.194, 11.755], [2.274, 9.405, 14.035], [2.553, 10.402, 15.374], [8.763, 6.456, 15.567], [6.318, 6.711, 5.196], [2.71, 1.811, 10.954], [1.421, 1.264, 5.45], [6.351, 0.486, 10.229], [6.534, 1.057, 5.875], [5.37, 5.598, 5.888], [4.087, 9.548, 9.964], [4.494, 5.238, 9.508], [7.961, 9.82, 18.031], [1.779, 10.092, 16.757], [9.181, 1.003, 5.516], [1.27, 0.757, 8.747], [9.032, 4.737, 12.444], [8.824, 0.931, 11.071], [0.269, 9.429, 5.651], [5.67, 9.144, 5.683], [2.369, 1.971, 19.014], [3.017, 7.396, 9.008], [2.613, 5.385, 7.491], [6.939, 5.134, 10.824], [7.86, 4.992, 8.052], [8.038, 2.604, 7.233], [5.378, 5.533, 10.85], [3.978, 0.631, 5.651], [2.709, 4.539, 6.107], [0.665, 4.856, 14.909], [2.699, 8.726, 9.893], [3.137, 3.019, 6.404], [5.168, 0.045, 7.948], [8.206, 8.943, 8.275], [1.498, 9.722, 9.345], [0.126, 0.5, 6.034], [1.202, 4.577, 5.515], [2.591, 0.856, 7.82], [2.467, 0.639, 12.024], [9.595, 8.329, 7.697], [6.825, 8.054, 5.958], [5.248, 7.058, 11.312], [2.78, 1.459, 6.319], [4.028, 1.635, 10.043], [8.992, 4.563, 5.713], [3.213, 4.497, 12.417], [10.44, 6.802, 5.722], [4.726, 4.485, 11.897], [10.389, 5.257, 6.195], [2.942, 9.67, 12.542], [3.793, 6.082, 8.332], [7.269, 4.863, 17.808], [9.158, 6.12, 10.11], [7.684, 10.297, 10.886], [3.939, 5.173, 5.219], [8.042, 10.459, 7.71], [7.034, 8.044, 7.586], [0.086, 0.824, 7.646], [4.993, 6.322, 7.289], [9.786, 8.22, 6.081], [7.77, 4.099, 6.703], [8.159, 9.084, 9.864], [9.235, 4.966, 8.922], [4.928, 0.335, 9.521], [6.305, 4.276, 6.044], [5.329, 0.082, 6.325], [8.267, 5.835, 11.478], [7.97, 1.132, 6.598], [10.423, 5.112, 7.83], [2.36, 8.537, 11.502], [8.945, 3.222, 16.025], [9.741, 0.005, 20.186], [5.75, 6.946, 23.75], [6.92, 4.539, 14.614], [4.775, 3.404, 20.158], [7.167, 10.274, 19.428], [4.656, 10.349, 20.145], [7.278, 3.107, 19.573], [8.513, 1.695, 21.987], [1.793, 8.692, 23.376], [4.379, 10.443, 22.277], [4.689, 7.279, 14.27], [9.627, 3.445, 22.276], [6.202, 4.989, 19.585], [5.791, 5.19, 21.794], [2.238, 4.842, 18.826], [10.153, 3.484, 20.059], [3.204, 6.657, 16.329], [8.192, 6.941, 23.802], [2.941, 10.443, 23.8], [3.264, 5.193, 21.988], [3.394, 4.356, 14.03], [0.5, 6.945, 23.748], [9.863, 2.604, 13.694], [5.75, 3.442, 23.751], [0.543, 8.691, 21.791], [2.941, 3.442, 23.804], [1.792, 5.192, 23.376], [8.192, 10.442, 23.8], [7.045, 8.692, 23.377], [9.708, 5.484, 18.076], [1.793, 1.691, 23.376], [1.624, 10.133, 19.525], [0.541, 5.193, 21.79], [10.339, 1.948, 17.866], [0.197, 8.739, 19.646], [4.745, 5.137, 18.203], [3.264, 1.694, 21.987], [8.515, 8.692, 21.987], [8.512, 5.194, 21.986], [9.045, 4.586, 14.607], [8.178, 0.582, 17.112], [0.193, 7.399, 13.744], [6.809, 8.766, 17.515], [8.192, 3.444, 23.804], [5.791, 1.685, 21.794], [3.29, 6.674, 18.311], [0.54, 1.684, 21.792], [3.62, 3.341, 18.414], [1.882, 1.334, 14.9], [7.044, 1.691, 23.378], [8.029, 6.707, 17.47], [5.912, 8.233, 12.788], [0.45, 5.407, 19.604], [6.035, 1.521, 19.726], [0.564, 1.497, 19.656], [4.378, 3.444, 22.28], [5.729, 8.542, 19.585], [2.941, 6.942, 23.801], [5.792, 8.691, 21.794], [6.795, 8.705, 14.668], [9.629, 10.444, 22.275], [7.044, 5.193, 23.378], [3.264, 8.693, 21.987], [0.501, 3.445, 23.746], [4.379, 6.945, 22.277], [5.751, 10.444, 23.75], [0.5, 10.443, 23.748], [4.856, 1.597, 18.158], [5.266, 8.425, 15.895], [1.524, 7.293, 19.018], [9.629, 6.944, 22.275], [9.868, 2.677, 11.624], [4.481, 6.97, 20.125], [8.84, 3.447, 18.117], [1.955, 6.739, 14.198], [6.139, 6.683, 16.518], [7.011, 6.903, 19.417], [3.27, 0.015, 18.309], [7.838, 7.036, 12.492], [9.484, 3.602, 9.77], [8.784, 8.14, 14.138], [3.597, 3.461, 16.448], [9.87, 1.115, 15.724], [9.573, 9.938, 14.78], [9.82, 6.971, 20.263], [4.297, 8.559, 18.061], [4.125, 10.153, 15.723], [2.308, 5.795, 12.25], [5.224, 5.038, 15.552], [4.524, 9.641, 12.69], [7.325, 9.607, 12.271], [1.99, 3.34, 15.189], [9.193, 8.716, 18.171]]}, "structure_after_r2SCAN": {"cell_angstrom": [10.5, 10.5, 29.0], "elements": "O O O O Si O O Si O O O Si O O Si O O Si O O O O O O O O O O Si O Si O Si O O Si O Si O O O O Si O Si O O Si O O Si Si Si O O Si O O O O O Si Si O Si Si O Si Si Si O O O O O O O O O O O Hf Hf O Hf Hf O O O O O O O O O O O O O Hf O Hf O Hf O O O Hf O O O O Hf O O O O O Hf O Hf O Hf Hf Hf Hf Hf Hf Hf Hf O O O Hf Hf O O Hf O O O Hf O Hf Ce O In Ce O O In O O In O Ce O O O O O Ce O O In O", "tags": "1011110101001111001100110100100110001000100101010101011100000001010010011121111122212121112221212222221212111222111122121121111121221222222211121111111111111111111111", "positions_angstrom": [[1.311, 1.771, 10.003], [8.316, 8.392, 5.375], [2.466, 2.989, 11.858], [2.052, 9.084, 13.923], [2.164, 9.899, 15.363], [8.6, 5.907, 15.552], [6.318, 6.711, 5.196], [2.66, 1.65, 11.001], [1.421, 1.264, 5.45], [6.333, 0.444, 10.23], [6.534, 1.057, 5.875], [5.37, 5.598, 5.888], [4.096, 9.464, 9.958], [4.434, 5.165, 9.488], [7.731, 9.084, 17.908], [1.08, 9.495, 16.476], [9.181, 1.003, 5.516], [1.27, 0.757, 8.747], [8.92, 4.516, 12.441], [8.762, 0.778, 11.156], [0.269, 9.429, 5.651], [5.67, 9.144, 5.683], [2.096, 1.203, 18.735], [3.007, 7.39, 8.939], [2.613, 5.385, 7.491], [6.885, 4.999, 10.75], [7.86, 4.992, 8.052], [8.038, 2.604, 7.233], [5.327, 5.413, 10.825], [3.978, 0.631, 5.651], [2.709, 4.539, 6.107], [0.636, 4.53, 14.995], [2.683, 8.685, 9.844], [3.137, 3.019, 6.404], [5.168, 0.045, 7.948], [8.206, 8.943, 8.275], [1.505, 9.723, 9.331], [0.126, 0.5, 6.034], [1.202, 4.577, 5.515], [2.591, 0.856, 7.82], [2.303, 0.451, 12.001], [9.595, 8.329, 7.697], [6.825, 8.054, 5.958], [5.169, 6.929, 11.301], [2.78, 1.459, 6.319], [3.981, 1.52, 10.098], [8.992, 4.563, 5.713], [3.254, 4.284, 12.492], [10.44, 6.802, 5.722], [4.729, 4.346, 11.89], [10.389, 5.257, 6.195], [2.804, 9.482, 12.512], [3.793, 6.082, 8.332], [6.988, 4.11, 17.614], [9.144, 6.028, 10.178], [7.6, 10.174, 10.919], [3.939, 5.173, 5.219], [8.042, 10.459, 7.71], [7.034, 8.044, 7.586], [0.086, 0.824, 7.646], [4.993, 6.322, 7.289], [9.786, 8.22, 6.081], [7.77, 4.099, 6.703], [8.134, 9.025, 9.866], [9.235, 4.966, 8.922], [4.914, 0.269, 9.525], [6.305, 4.276, 6.044], [5.329, 0.082, 6.325], [8.189, 5.655, 11.48], [7.97, 1.132, 6.598], [10.423, 5.112, 7.83], [2.313, 8.382, 11.412], [9.024, 2.657, 15.962], [9.563, -0.77, 20.122], [5.556, 6.189, 23.672], [6.976, 3.773, 14.577], [4.527, 2.663, 20.079], [6.981, 9.581, 19.314], [4.475, 9.639, 20.066], [7.056, 2.431, 19.5], [8.318, 0.938, 21.909], [1.598, 7.935, 23.298], [4.185, 9.686, 22.198], [4.197, 7.191, 14.086], [9.432, 2.688, 22.198], [5.958, 4.261, 19.522], [5.596, 4.433, 21.716], [2.016, 4.103, 18.72], [9.967, 2.738, 19.993], [3.145, 6.248, 16.317], [7.998, 6.184, 23.724], [2.746, 9.686, 23.722], [3.069, 4.436, 21.91], [3.461, 3.983, 14.079], [0.305, 6.188, 23.67], [10.086, 2.424, 13.582], [5.556, 2.685, 23.673], [0.348, 7.934, 21.713], [2.746, 2.685, 23.726], [1.598, 4.435, 23.298], [7.997, 9.685, 23.722], [6.85, 7.935, 23.299], [9.421, 4.768, 18.053], [1.598, 0.934, 23.298], [1.428, 9.37, 19.34], [0.346, 4.436, 21.712], [9.92, 1.117, 17.913], [-0.011, 7.98, 19.546], [4.54, 4.403, 18.114], [3.069, 0.937, 21.909], [8.32, 7.935, 21.909], [8.318, 4.437, 21.908], [9.113, 4.095, 14.579], [7.931, -0.238, 16.89], [0.025, 7.007, 13.817], [6.566, 7.984, 17.502], [7.997, 2.687, 23.725], [5.596, 0.928, 21.716], [3.095, 5.946, 18.279], [0.346, 0.927, 21.714], [3.385, 2.61, 18.312], [1.723, 0.919, 14.97], [6.849, 0.934, 23.3], [7.762, 6.02, 17.387], [5.722, 8.109, 12.801], [0.229, 4.665, 19.524], [5.838, 0.81, 19.651], [0.349, 0.735, 19.581], [4.183, 2.687, 22.202], [5.547, 7.819, 19.533], [2.746, 6.185, 23.723], [5.597, 7.934, 21.715], [6.508, 8.117, 14.705], [9.435, 9.687, 22.197], [6.849, 4.436, 23.3], [3.069, 7.936, 21.908], [0.306, 2.688, 23.668], [4.184, 6.188, 22.199], [5.556, 9.687, 23.671], [0.305, 9.686, 23.67], [4.7, 0.932, 18.072], [4.871, 7.653, 15.88], [1.302, 6.526, 18.931], [9.434, 6.186, 22.196], [9.824, 2.548, 11.514], [4.3, 6.194, 20.051], [8.616, 2.757, 18.029], [1.848, 6.471, 14.255], [5.916, 5.96, 16.3], [6.799, 6.125, 19.347], [3.093, -0.7, 18.177], [7.694, 6.827, 12.48], [9.47, 3.546, 9.698], [8.577, 7.652, 14.209], [3.455, 2.778, 16.353], [9.757, 0.457, 15.705], [9.267, 9.557, 14.457], [9.613, 6.23, 20.19], [4.09, 7.841, 18.094], [3.619, 9.514, 16.038], [2.281, 5.53, 12.353], [5.345, 4.009, 15.668], [4.369, 9.574, 12.757], [7.105, 9.45, 12.245], [1.876, 2.929, 14.983], [8.955, 7.969, 18.085]]}, "run_times": ["melt and quench of 2 cells with the learned potential PET-MAD, 64 runs (166 atoms): 2,064 to 6,425 s each on 4 vCPUs (AMD EPYC, Intel Xeon).", "r²SCAN relaxation, 127 runs (166 atoms): 439 to 4,465 s each on 16 vCPUs (AMD EPYC, Intel Xeon).", "HSE06 single point, 4 runs (166 atoms): 802 to 1,595 s each on 16 vCPUs (AMD EPYC, Intel Xeon).", "r²SCAN relaxation, with no result as it passed its time limit: 21,604 s on 16 vCPUs (AMD EPYC)."]}